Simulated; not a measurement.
{"formula": "Tl3ThCl7", "space_group": "Cm", "property": "Bader charges", "method": {"name": "r²SCAN+rVV10, with Bader's analysis of the density", "program": "our DFT code", "known_error": "In our tests on over 100 crystals, our DFT code's and VASP's mean charges of an element differed by 0.01 e in the median, and by about 0.3 e at most, in perchlorates, where our DFT code's match a calculation with all the electrons."}, "notes": ["A Bader charge is not an oxidation state: in a salt it's usually smaller, and in an alloy it also counts how the atoms share the space.", "Our own script averages the atoms' charges, and gives any maximum of the density on a bond between two like atoms of a non-metal or metalloid to those atoms.", "The values leave out spin–orbit coupling.", "The remaining notes are on the crystal's structure and ground state.", "Without spin–orbit coupling, the gap in r²SCAN+rVV10 of a halide of Tl or Pb is typically about 10% too narrow.", "With spin–orbit coupling a gap in r²SCAN+rVV10 is usually too narrow, so it needn't be nearer the real one than the gap without."], "caution": "The crystal's structure or ground state is in some doubt; see the notes after the results.", "values": {"mean_charges_e": {"Tl": 0.76, "Th": 2.62, "Cl": -0.7}, "mean_basin_volumes_Å3": {"Tl": 31.6, "Th": 19.9, "Cl": 30.8}}, "structure": {"cell": {"a": 9.033, "b": 10.615, "c": 7.394, "beta": 109.87}, "sites": [["Tl", "2a", 0, 0, 0], ["Tl", "4b", 0.0796, 0.2446, 0.4498], ["Th", "2a", 0.497, 0, 0.9186], ["Cl", "2a", 0.1729, 0, 0.7069], ["Cl", "2a", 0.3833, 0, 0.2134], ["Cl", "2a", 0.6677, 0, 0.6753], ["Cl", "4b", 0.2292, 0.3407, 0.1425], ["Cl", "4b", 0.4204, 0.2381, 0.7588]], "relaxed_in": "r²SCAN+rVV10", "starting_structure": "a calculated one from the Alexandria database"}, "ground_state": {"method": "r²SCAN+rVV10", "program": "our DFT code", "energy_above_hull_meV_per_atom": 37, "magnetic_order": "none"}, "notes_on_the_results": {"notes": ["The remaining notes are on the crystal's structure and ground state.", "The crystal's relaxation moved far from the starting structure."]}, "run_times": {"this_property": ["Our DFT code, r²SCAN+rVV10 single point with Bader charges (11 atoms, 120 k-points): 11 s on 16 vCPUs (AMD EPYC)."]}}